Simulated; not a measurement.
{"defect": "Al in place of Hf", "place": "8.4 Å from the electrode's outer plane at interface 1, in the monoclinic HfO₂", "stack": "monoclinic HfO₂(010) between TiN(001) electrodes with 3.7 more O per nm²", "series": ["Al in place of the oxide's cation, in a stack of monoclinic HfO₂(010) between TiN(001) electrodes with 3.7 more O per nm², by its depth"], "model": "The clean cell has 296 atoms and an area of 107 Å², with sides of 10.6 and 10.7 Å. It repeats the electrode and the oxide with no vacuum, so it's a shorted capacitor with two interfaces, whose outer planes of metal are 21.8 Å apart. The electrode is 5 atomic planes of rock-salt TiN(001). It's strained by +2.5% and −3.0% in the plane, to fit the oxide, which has r²SCAN's lattice. The oxide has 4 O atoms beyond its formula for each interface. From interface 1 to 2, its planes of 8 cations have 12, 16, 16, 16, 16, 16, 16 and 12 O atoms before, between and after them. The learned potential PET-MAD annealed its faces from 2200 K, with springs that kept the electrode whole and the layers from mixing. r²SCAN took the lowest of 3 such stacks, tried 14 local disturbances on it (none of the last round lowered it by over 0.06 eV), and relaxed its atoms and period. It is one model, and a real interface has many structures. ", "method": "Plane-wave PAW DFT, with waves that fade out about a cutoff of 510 eV and end at 561, a shifted 2×2×1 k-mesh and 0.2 eV of Gaussian smearing, extrapolated to none. The meta-GGA r²SCAN and the screened hybrid HSE06 each relaxed all the atoms, and the meta-GGA LAK is a single point on r²SCAN's structures. Each functional's last run had a search for lower electronic states, and a free spin unless a note says otherwise. A hybrid gives the oxide the widest gap of these, and is the least suited to the metal. The learned potential PET-MAD relaxed 14 starts at this site. r²SCAN relaxed 4 of the resulting forms, and then the lowest with its ions moved as for a higher and a lower charge. HSE06 began from r²SCAN's lowest, from any near rival of another charge, and with those moves if a level lay near the Fermi level. Before r²SCAN's lowest form was chosen, another learned potential relaxed 64 distortions of the best so far, and r²SCAN relaxed 1 of the new forms that it gave. The lattice is the clean stack's. Every formation energy includes r²SCAN's step to a 4×4×1 mesh, which is −0.01 eV. The oxide's band edges are its bulk's in the same functional, lined up by the potential at its inner atoms. The cell is neutral, so any charge on the defect comes from the electrodes, whose Fermi level sets it. Every value is for this cell's 9.4 × 10¹³ defects per cm², with no correction to a lone defect. Inside the oxide that density favours smaller charges, lowers a positive defect's levels and raises a negative one's. No value has vibrations or temperature.", "known_errors": "Against 10 measured barriers for electrons, in stacks with stoichiometric interfaces, HSE06 was 1.34 eV off on average (42% of their size), mostly too low. That failed our check, as it did no better between like cases than predicting no change. Against 8 measured barriers for electrons, in stacks with oxidised interfaces, HSE06 was 0.80 eV off on average (25% of their size), mostly too low. That failed our check, as it did no better between like cases than predicting no change. A defect's shift of the barrier had the measured sign in 9 of 9 cases in HSE06, as a median over sites, though 7 of those medians were under 0.1 eV. No formation energy or size of a shift was checked. Where this model's barriers differ from a real gate's, a defect inside the oxide can take another charge there, and its energy differs by about its charge times that. In r²SCAN, doubling the cell's area (at one k-point) lowered the formation energies of charged defects inside the oxide by 0.07 to 0.21 eV in HfO₂ (four cases, averaging 3.5% of their mean size) and by 0.4 to 0.5 eV in SiO₂ (three, 23%). It moved two in amorphous Al₂O₃ by −0.1 and +0.7 eV, the second of which had rebuilt the small cell's glass, and two at an interface by up to 0.06 eV. A harder search, from other random starts, agreed within 0.02 eV in 22 of 23 sampled cases, and lowered one O vacancy in a glass by 1.4 eV (23%). Both used only PET-MAD. Further starts from another learned potential lowered 5 of 50 cases by over 0.1 eV, by a median of 0.4 eV (19%) and up to 4.8, and the method says whether this case had those. No search annealed, so a lower form can still be missed, above all in a glass.", "conventions": "A formation energy exchanges atoms with fcc Al and hcp Hf. A solid element has its r²SCAN structure and no spin, and a hybrid's energy for a metal is a doubtful zero. Edges and peaks count from the Fermi level, and the near atoms' places from the defect, with z rising through the oxide from interface 1 to 2. The barrier runs from the Fermi level to the oxide's conduction edge, and HSE06's is for its own relaxed stack. The bands' shift fades towards a far electrode because the two are shorted. A peak is one in the density of Kohn–Sham states on the oxide's atoms near the defect, between −5 and +2.8 eV, and isn't a charge transition level. An orbital of both spins that lay wholly on those atoms would count as two states. The defect's charge state counts from the clean site, and is inferred from the count of electrons, the spin and the electrode's gain of Bader electrons, where those agree. Other charge states are given if they were found within 0.7 eV in r²SCAN, or 0.35 in HSE06. The electrode's gain is a tenth to four fifths of the charge, since the oxide's polarisation offsets part of it, and its outer layer can take part.", "the_site_in_the_clean_stack_in_r²SCAN": [{"atom": "Hf182", "bonds_angstrom": ["O 2.03", "O 2.06", "O 2.12", "O 2.14", "O 2.16", "O 2.24", "O 2.25"], "bader_charge": 2.73}], "formation_energy_eV": {"HSE06": 2.62, "LAK": 2.57, "r²SCAN": 2.69}, "inferred_charge_state": {"HSE06": "−1", "LAK": "−1", "r²SCAN": "−1"}, "electron_barrier_of_the_clean_interface_eV": {"HSE06": 1.87, "LAK": 1.81, "r²SCAN": 1.71}, "agreement_of_the_functionals": {"formation_energy": "the same sign in all, with a spread of 0.12 eV, or 5% of its mean size"}, "relaxed_structure": {"HSE06": {"bonds_angstrom": {"Al297": {"O174": 1.87, "O186": 1.91, "O198": 1.91, "O170": 2.05, "O195": 2.08, "O165": 2.21}}, "largest_move_of_a_host_atom_angstrom": {"within 5 Å": 0.33, "beyond": 0.09}, "near_atoms_angstrom": {"Al297": [0.0, 0.0, 0.0], "O174": [-0.04, 1.49, -1.13], "O186": [1.53, 0.88, 0.73], "O198": [-1.03, 0.77, 1.41], "O170": [-1.3, -0.99, -1.24], "O195": [0.96, -1.49, 1.08], "O165": [1.27, -1.05, -1.48], "O192": [-1.72, -1.75, 1.3], "Hf178": [1.64, 2.58, -0.36], "Hf201": [2.45, -0.18, 2.17], "Hf160": [-0.18, -2.36, -2.45], "Hf179": [2.43, -2.44, -0.36], "O161": [2.64, 1.49, -1.76], "Hf202": [-2.76, -0.22, 2.18], "Hf208": [-0.2, -2.42, 2.6], "O162": [-2.66, 1.58, -1.83], "O194": [0.25, 3.45, 1.18]}}, "r²SCAN": {"bonds_angstrom": {"Al297": {"O174": 1.86, "O186": 1.91, "O198": 1.92, "O170": 2.04, "O195": 2.08, "O165": 2.16}}, "largest_move_of_a_host_atom_angstrom": {"within 5 Å": 0.33, "beyond": 0.09}}}, "other_minima_without_the_electronic_search": {"r²SCAN": [{"eV_higher": 1.01, "bonded_to": "four O"}]}, "electrons": {"HSE06": {"oxide_edges_nearest_the_defect_in_the_clean_stack_eV": {"valence": -3.81, "conduction": 1.87}, "those_edges_as_the_layer_of_defects_shifts_them_eV": {"valence": -3.53, "conduction": 2.16}, "peaks_that_it_adds_in_that_gap": "none found", "bader_electrons_gained_by_the_electrode": -0.46, "bader_charges": {"Al297": 2.59, "O174": -1.46, "O186": -1.44, "O198": -1.47, "O170": -1.47, "O195": -1.48, "O165": -1.43}, "their_changes_from_the_clean_stack": {"O174": -0.09, "O186": -0.08, "O198": -0.11, "O170": -0.07, "O195": -0.07, "O165": -0.02}, "spin_on_the_near_atoms_muB": 0.0, "shift_of_the_oxide's_bands_eV_by_distance_from_that_interface": {"4 Å": 0.13, "8 Å": 0.28, "12 Å": 0.29, "15 Å": 0.22, "18 Å": 0.1}}, "LAK": {"oxide_edges_nearest_the_defect_in_the_clean_stack_eV": {"valence": -2.99, "conduction": 1.81}, "those_edges_as_the_layer_of_defects_shifts_them_eV": {"valence": -2.75, "conduction": 2.06}, "peaks_that_it_adds_in_that_gap": "none found", "bader_electrons_gained_by_the_electrode": -0.48, "bader_charges": {"Al297": 2.6, "O174": -1.46, "O186": -1.44, "O198": -1.47, "O170": -1.48, "O195": -1.48, "O165": -1.44}, "their_changes_from_the_clean_stack": {"O174": -0.09, "O186": -0.08, "O198": -0.11, "O170": -0.07, "O195": -0.06, "O165": -0.03}, "spin_on_the_near_atoms_muB": 0.0, "shift_of_the_oxide's_bands_eV_by_distance_from_that_interface": {"4 Å": 0.09, "8 Å": 0.24, "12 Å": 0.25, "15 Å": 0.18, "18 Å": 0.06}}, "r²SCAN": {"oxide_edges_nearest_the_defect_in_the_clean_stack_eV": {"valence": -2.87, "conduction": 1.71}, "those_edges_as_the_layer_of_defects_shifts_them_eV": {"valence": -2.64, "conduction": 1.94}, "peaks_that_it_adds_in_that_gap": "none found", "bader_electrons_gained_by_the_electrode": -0.46, "bader_charges": {"Al297": 2.6, "O174": -1.44, "O186": -1.42, "O198": -1.45, "O170": -1.46, "O195": -1.46, "O165": -1.42}, "their_changes_from_the_clean_stack": {"O174": -0.1, "O186": -0.08, "O198": -0.11, "O170": -0.07, "O195": -0.07, "O165": -0.03}, "spin_on_the_near_atoms_muB": 0.0, "shift_of_the_oxide's_bands_eV_by_distance_from_that_interface": {"4 Å": 0.09, "8 Å": 0.23, "12 Å": 0.24, "15 Å": 0.17, "18 Å": 0.06}}}, "run_times": ["search of the defect's forms with the learned potential PET-MAD (296 atoms): 181 s on 16 vCPUs (AMD EPYC).", "relaxation with r²SCAN (296 atoms): 136 s on 16 vCPUs (AMD EPYC).", "single point with r²SCAN, 3 runs (296 atoms): 256 to 672 s each on 32 vCPUs (AMD EPYC).", "relaxation with r²SCAN, 6 runs (296 atoms): 415 to 1,102 s each on 32 vCPUs (AMD EPYC, AMD EPYC 9755).", "relaxations with a learned potential, and not DFT (296 atoms): 17 s on one shared H100.", "relaxation with r²SCAN (296 atoms): 23 s on one H100.", "single point with r²SCAN (296 atoms): 53 s on one H100.", "single point with HSE06, 2 runs (296 atoms): 221 to 232 s each on one H100.", "relaxation with HSE06 (296 atoms): 43 s on one H100.", "single point with HSE06 (296 atoms): 195 s on one H200.", "relaxation with HSE06 (296 atoms): 1,439 s on 60 vCPUs (Intel Xeon).", "run in the DFT code that needed a larger machine (296 atoms): 2,759 s on 60 vCPUs (AMD EPYC).", "single point with LAK, 2 runs (296 atoms): 731 to 1,152 s each on 32 vCPUs (AMD EPYC)."]}